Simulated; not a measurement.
{"formula": "ScIr2", "space_group": "Fd-3m", "property": "relaxed structure and ground state", "method": {"name": "BLYP", "program": "dft", "in_general": "The crystal is relaxed with density functional theory in a plane-wave PAW code, using BLYP, a GGA functional, with spin. DFT starts from a learned potential's guess (PET-MAD or PET-OMat) where that lies near the starting structure, and from the starting structure too where the guess goes far. A few collinear magnetic orders are tried wherever a moment survives, and the relaxation keeps the starting symmetry unless such an order lowers it. All this is at 0 K, for perfectly ordered crystals, without zero-point energy, spin–orbit coupling, a Hubbard U or long-range dispersion forces."}, "values": {"volume_Å3_per_atom": 17.6, "density_g_per_cm3": 13.51, "formation_energy_eV_per_atom": -0.85, "band_gap_eV": 0.0, "magnetic_order": "none"}, "structure": {"origin_choice": 2, "cell": {"a": 7.503}, "sites": [["Sc", "8a", 0.125, 0.125, 0.125], ["Ir", "16d", 0.5, 0.5, 0.5]], "relaxed_in": "BLYP", "starting_structure": "a measured one from the Crystallography Open Database", "before_relaxation": {"space_group": "Fd-3m", "origin_choice": 2, "cell": {"a": 7.348}, "sites": [["Sc", "8a", 0.125, 0.125, 0.125], ["Ir", "16d", 0.5, 0.5, 0.5]]}}, "measured": ["Measured at an unlisted temperature: a = 7.348 Å (Compton and Matthias, Acta Crystallographica 12, 651, 1959; COD 2310175). The relaxed volume is 6.5% larger."], "notes_on_the_results": {"notes": ["Relaxed ScIr₂: space group Fd-3m, 6 atoms in the primitive cell, 17.60 Å³ per atom, 13.51 g/cm³", "Neighbours: Sc has 12 Ir at 3.11 Å and 4 Sc at 3.25 Å. Ir has 6 Ir at 2.65 Å and 6 Sc at 3.11 Å [icosahedron].", "Formation energy: −0.850 eV per atom, from hcp Sc (space group P6_3/mmc) and fcc Ir (space group Fm-3m).", "Magnetism: no moments. No lower state came from starting with parallel spins.", "Band gap (BLYP): none, so it is a metal. The density of states at the Fermi level, averaged over about 0.1 eV, is 0.66 per eV per atom."]}, "run_times": {"this_calculation": ["BLYP single point, 5 runs (6 atoms): from 3 s (7×7×7 k-mesh, light settings) to 6 s (1,024 k-points) on 4 vCPUs (Intel Xeon), summing to 23 s.", "BLYP relaxation (6 atoms, 7×7×7 k-mesh, 5 steps): 7 s on 4 vCPUs (Intel Xeon).", "BLYP single point with band energies (6 atoms, 432 k-points, bands at 83 k-points): 6 s on 4 vCPUs (Intel Xeon).", "Together these used 2.4 vCPU-minutes."]}}